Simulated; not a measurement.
{"formula": "CuCd2NpO6", "space_group": "C2/m", "property": "band gap", "method": {"name": "HSE06, without phonons or spin–orbit coupling", "program": "dft", "known_error": "We have no test on such magnets, and in our tests on four magnetic dioxides of actinides HSE06 missed the measured gap by 0.3 eV on average."}, "notes": ["Whether the gap is direct is judged in the zone of the magnetic cell, which is twice as large as the crystal's primitive cell and folds its bands.", "Excitations within a partly filled d shell can absorb light far below this gap.", "Spin–orbit coupling, which is left out, splits a partly filled f shell, and may change this gap markedly.", "The remaining notes are on the crystal's structure and ground state.", "A partly filled 5f shell has several states in r²SCAN, and a calculation can end in one that is up to 0.1 eV per atom above the lowest, with another gap and another ranking of the magnetic orders.", "The ground state's moments on neptunium are the spins alone, without the orbital moments that spin–orbit coupling brings. The real moments on neptunium, and their order, may be quite different, or they may vanish.", "r²SCAN puts the filled 5f levels of neptunium too high and the empty ones too low, so the real gap may be much wider than r²SCAN's, as it was by 1.5 to 2 eV in our tests of three dioxides.", "r²SCAN can choose the wrong magnetic order, or give one to a crystal that really has none."], "structure": {"cell": {"a": 10.104, "b": 5.607, "c": 5.295, "beta": 118.81}, "sites": [["Cu", "2a", 0, 0, 0], ["Cd", "4i", 0.2519, 0, 0.8098], ["Np", "2d", 0, 0.5, 0.5], ["O", "4i", 0.2971, 0, 0.4504], ["O", "8j", 0.0766, 0.2378, 0.8386]], "relaxed_in": "r²SCAN", "starting_structure": "a calculated one from the Alexandria database"}, "values": {"band_gap_eV": 2.86, "gap_type": "direct", "least_direct_gap_eV": 2.86, "band_gap_with_spin_orbit_eV": null}, "ground_state": {"method": "r²SCAN", "program": "dft", "energy_above_hull_meV_per_atom": 26, "band_gap_eV": 0.98, "band_gap_with_spin_orbit_eV": 0.92, "magnetic_order": "antiferromagnetic"}, "notes_on_the_results": {"notes": ["HSE06 with spin–orbit coupling isn't set up here for magnets. The change that the coupling makes in r²SCAN would leave a gap of 2.79 eV, but what it does to this partly filled shell there needn't hold in HSE06."]}, "run_times": {"this_property": ["HSE06 single point with band energies, 2 runs (20 atoms, 36 k-points, bands at 8 k-points, spin-polarised): 5.3 to 11 min each on 16 vCPUs (Intel Xeon).", "PBEsol+U single point, 2 runs (20 atoms, 12 k-points, spin-polarised): 22 to 27 s each on 4 vCPUs (Intel Xeon).", "PBEsol+U search for the lowest filling of the orbitals (20 atoms, 12 k-points, spin-polarised, light settings): 38 s on 4 vCPUs (Intel Xeon).", "Together these used 4.5 vCPU-hours."]}}